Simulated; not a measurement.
{"formula": "Sr2TaPt7P3", "space_group": "I-4m2", "property": "plasma frequency and Fermi velocity", "method": {"name": "r²SCAN", "program": "The DFT code and BoltzTraP2 26.3.1", "known_error": "In our tests on 28 metals, its plasma frequencies missed the measured ones by 13% in the median and were mostly too high, most of all in the magnets Fe and FeSn, at 1.7 and 2.6 times the measured."}, "notes": ["BoltzTraP2 interpolated the bands from 572 irreducible k-points. The sums over the Fermi surface are at 300 K, without spin–orbit coupling. The plasma frequency is Drude's, unscreened. All electrons are taken to have one mean free path λ, which isn't calculated. Correlations that make electrons heavier are left out."], "values": {"plasma_frequency_eV": 2.66, "rms_fermi_velocity_1e5_m_per_s": 3.29, "resistivity_times_mean_free_path_1e-16_ohm_m2": 26.2, "lowest_plasma_frequency_eV": 1.94, "highest_plasma_frequency_eV": 2.96, "resistivity_times_mean_free_path_along_best_axis_1e-16_ohm_m2": 21.9, "resistivity_times_mean_free_path_along_worst_axis_1e-16_ohm_m2": 43.2}, "structure": {"cell": {"a": 4.119, "c": 27.203}, "sites": [["Sr", "4e", 0, 0, 0.1662], ["Ta", "2a", 0, 0, 0], ["Pt", "2b", 0, 0, 0.5], ["Pt", "4e", 0, 0, 0.2923], ["Pt", "4f", 0, 0.5, 0.0686], ["Pt", "4f", 0, 0.5, 0.5691], ["P", "2c", 0, 0.5, 0.25], ["P", "4e", 0, 0, 0.3796]], "relaxed_in": "r²SCAN", "starting_structure": "a calculated one, made by putting other elements into a structure from the Materials Project or the Crystallography Open Database and relaxing it with the learned potential PET-OMat"}, "ground_state": {"method": "r²SCAN", "program": "dft", "energy_above_hull_meV_per_atom": 31, "magnetic_order": "none"}, "notes_on_the_results": {"notes": ["The plasma frequency is 2.96 eV in the ab plane and 1.94 along c, with a root mean square of 2.66. On their own k-mesh, these sums have 0.45 states per eV and atom at the Fermi level.", "The resistivity times λ is 21.9 × 10⁻¹⁶ Ω m² in the ab plane and 43.2 along c, with a harmonic mean of 26.2."]}, "run_times": {"this_property": ["r²SCAN single point with band energies (13 atoms, 200 k-points, bands at 45 k-points): 34 s on 4 vCPUs (AMD EPYC).", "r²SCAN single point with band energies, 6 runs (13 atoms, 200 k-points): from 19 s (bands at 106 k-points) to 46 s (bands at 320 k-points) on 16 vCPUs (AMD EPYC), summing to 3.7 min.", "BoltzTraP2, band interpolation and Boltzmann transport, 4 runs (13 atoms, 8 bands): from 2 s (45 irreducible k-points) to 4 s (572 irreducible k-points) on 4 vCPUs (Intel Xeon), summing to 12 s.", "Together these used 62 vCPU-minutes."]}}